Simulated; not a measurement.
{"formula": "NiTiO3", "space_group": "R-3", "property": "effective masses", "method": {"name": "r²SCAN+U without spin–orbit coupling or phonons, as the bare bands' conductivity masses, averaged over each edge's carriers at 300 K", "program": "The DFT code and BoltzTraP2 26.3.1"}, "notes": ["A carrier's mass is the harmonic mean over directions.", "The distance to the next band is the least at one k-point, among the states within 0.1 eV of the edge.", "The moments are held in their order, which a real crystal may have lost at 300 K. Another order, even of nearly the same energy, can halve or double a heavy mass.", "These masses can depend strongly on the U, and with the same U two codes differed by a quarter in one of our tests. Real carriers in such a crystal may hop as small polarons, which are left out.", "The remaining notes are on the crystal's structure and ground state.", "In our tests on oxides of divalent Mn or Ni, the gap in r²SCAN with a U was mostly too narrow, by up to 1.8 eV.", "r²SCAN+U can choose the wrong magnetic order, or give one to a crystal that really has none."], "caution": "Some of these results are doubtful; see the notes after them.", "values": {"electron_mass_mₑ": 5.8, "electron_masses_by_direction_mₑ": {"in the ab plane": 4.2, "along c": 22}, "electron_density_of_states_mass_mₑ": 13, "effective_density_of_conduction_states_at_300_K_per_cm3": 1.1e+21, "distance_to_the_next_conduction_band_of_its_spin_eV": 0.01, "hole_mass_mₑ": 9.7, "hole_masses_by_direction_mₑ": {"in the ab plane": 7.2, "along c": 32}, "hole_density_of_states_mass_mₑ": 15, "effective_density_of_valence_states_at_300_K_per_cm3": 1.5e+21, "distance_to_the_next_valence_band_of_its_spin_eV": 0.07}, "structure": {"cell": {"a": 5.042, "c": 13.797}, "sites": [["Ni", "6c", 0, 0, 0.1496], ["Ti", "6c", 0, 0, 0.356], ["O", "18f", 0.0157, 0.7015, 0.2533]], "relaxed_in": "r²SCAN+U (U = 2.4 eV on Ni and 1.4 eV on Ti)", "starting_structure": "a measured one from the Crystallography Open Database"}, "ground_state": {"method": "r²SCAN+U", "program": "dft", "energy_above_hull_meV_per_atom": 0, "magnetic_order": "antiferromagnetic"}, "notes_on_the_results": {"notes": ["The magnetic cell is twice as large as the crystal's primitive cell. That folds the bands, so the next band can be the same one, brought from another wavevector."], "on_the_method": {"known_error": "We have no test on magnets or on bands as narrow as its electrons' and holes', whose masses depend strongly on the functional and the U, and whose real carriers often hop as small polarons."}}, "run_times": {"this_property": ["r²SCAN+U single point with band energies, 6 runs (20 atoms, 256 k-points, spin-polarised): from 26 s (bands at 2 k-points) to 84 s (bands at 320 k-points) on 16 vCPUs (AMD EPYC), summing to 5.0 min.", "BoltzTraP2, band interpolation and Boltzmann transport (20 atoms, 20 bands, 326 irreducible k-points): 12 s on 4 vCPUs (AMD EPYC).", "Together these used 80 vCPU-minutes."]}}